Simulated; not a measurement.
{"formula": "Ag2CdSiTe3Se", "space_group": "Cm", "property": "orbital make-up of the electronic states", "method": {"name": "r²SCAN+rVV10, with Löwdin's projections of the states", "program": "our DFT code", "known_error": "In our tests on 61 crystals, our DFT code and VASP agreed within 0.05 eV on a centre and 1 point on a share nine times in ten, but another choice of orbitals often changes a share by 10 to 60% of itself, and typically moves a centre by 0.1 eV, or by 0.3 for an early metal's d and 0.7 for a metal's p."}, "notes": ["Our DFT code projects the states on free atoms' orbitals, made orthogonal by Löwdin's method, and our own script averages over energy, so counts and shares are approximate.", "A shell's centre is the mean energy of the middle 80% of its filled states, over all its element's atoms, and its marks are the means around their 10% and 90% points. Its count includes its share of the bonds, so a formally empty shell has one too.", "In our tests against measurement (in arXiv:1505.05245 and arXiv:2007.11150), r²SCAN put the d states of Zn and Cd 1.6 to 3.2 eV too high.", "Energies are from the valence-band top, and states are counted down to −12 eV, or −17 for Cd 4d, Si 3p, Te 5s, Te 5p and Se 4p. A shell may have gaps between its marks, so its centre is a mean and needn't be a level. Weight in a distant band can pull a mark far out, and the centre too.", "The shares of the highest filled and the lowest empty state are means over any states that are degenerate with them. Those within 0.3 eV can differ, since a flatter band nearby can outweigh that state.", "These states are calculated without spin–orbit coupling, which would split Se 4p and Te 5p.", "The remaining notes are on the crystal's structure and ground state.", "r²SCAN+rVV10 puts Cu's and Ag's filled d levels too high, so such a compound's gap is typically 0.6 to 1.1 eV too narrow, and can close.", "With spin–orbit coupling a gap in r²SCAN+rVV10 is usually too narrow, so it needn't be nearer the real one than the gap without."], "caution": "Some of these results are doubtful; see the notes after them.", "values": {"filled_shells": {"Ag 4d": {"electrons_per_atom": 9.9, "centre_eV": -3.88, "lower_mark_eV": -4.7, "upper_mark_eV": -2.1}, "Cd 4d": {"electrons_per_atom": 10.0, "centre_eV": -8.86, "lower_mark_eV": -9.0, "upper_mark_eV": -8.8}, "Si 3p": {"electrons_per_atom": 2.4, "centre_eV": null, "lower_mark_eV": null, "upper_mark_eV": -2.3}, "Te 5s": {"electrons_per_atom": 1.8, "centre_eV": -11.35, "lower_mark_eV": -12.3, "upper_mark_eV": -6.5}, "Te 5p": {"electrons_per_atom": 4.6, "centre_eV": -2.73, "lower_mark_eV": -5.4, "upper_mark_eV": -0.6}, "Se 4p": {"electrons_per_atom": 4.8, "centre_eV": -3.32, "lower_mark_eV": -5.9, "upper_mark_eV": -1.0}}, "shares_within_0.3_eV_of_the_valence_band_top_percent": {"Te 5p": 72, "Ag 4d": 16, "Se 4p": 7, "Si 3p": 1, "the rest": 4}, "shares_within_0.3_eV_of_the_conduction_band_bottom_percent": {"Te 5p": 22, "Te 5s": 13, "Se 4p": 4, "Ag 4d": 2, "Si 3p": 1, "the rest": 57}, "shares_of_the_highest_filled_state_percent": {"Te 5p": 78, "Ag 4d": 15, "Se 4p": 4, "the rest": 2}, "shares_of_the_lowest_empty_state_percent": {"Te 5s": 17, "Te 5p": 16, "Ag 4d": 2, "Se 4p": 2, "the rest": 63}}, "structure": {"cell": {"a": 8.65, "b": 8.767, "c": 7.51, "beta": 124.25}, "sites": [["Ag", "4b", 0, 0.234, 0], ["Cd", "2a", 0.5072, 0, 0.4808], ["Si", "2a", 0.016, 0, 0.4787], ["Te", "2a", 0.661, 0, 0.2292], ["Te", "4b", 0.1205, 0.2275, 0.727], ["Se", "2a", 0.1252, 0, 0.2618]], "relaxed_in": "r²SCAN+rVV10", "starting_structure": "a calculated one from the Open Quantum Materials Database"}, "ground_state": {"method": "r²SCAN+rVV10", "program": "our DFT code", "energy_above_hull_meV_per_atom": 41, "magnetic_order": "none"}, "notes_on_the_results": {"notes": ["Part of Si 3p lies far down, among the s bands, which pull its lower mark down to −12.0 eV, and can pull its centre too, which comes out at −5.52 eV, so neither is given as a value.", "At the conduction-band bottom the band is so light that few k-points lie near it, so the shares within 0.3 eV of it may be off by 10 points.", "The rest of the states lies in shells that aren't named, such as most elements' outer s, or in no orbital, as between the atoms. At the conduction-band bottom it is so large that the named shells are a poor description. Most metals' empty p shells aren't projected on, so their neighbours' counts and shares take in part of that weight."]}, "run_times": {"this_property": ["Our DFT code, r²SCAN+rVV10 single point with density of states (8 atoms, 180 k-points, 900-point k-mesh for the density of states): 64 s on 16 vCPUs (Intel Xeon)."]}}